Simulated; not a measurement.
{"formula": "Y2WIr3", "space_group": "P6_3/mmc", "property": "optical response and colour of a metal", "method": {"name": "r²SCAN", "program": "dft", "known_error": "In our tests on 21 metals, its reflectance near 633 nm missed the measured one by 4 percentage points in the median, but by 19 to 28 in copper, TiN and AuAl₂, and in an earlier test by 38 in VN."}, "notes": ["The spectrum is that of independent particles, without local fields or spin–orbit coupling. The free electrons' damping isn't calculated, but taken as 0.1 eV. The transitions between bands are smeared by 0.1 eV, and their lifetimes, which would smooth peaks and dips, are left out.", "A reflectance is a flat surface's at normal incidence, and the colour is that of its mirror reflection in daylight. They and ε are means over polarisations. The film is free-standing and has that mean ε, and the sunlight is AM1.5G. The sphere is far smaller than the wavelength, and a value for a range is a mean over photon energy.", "The lowest plasmon is taken as the first energy at which ε₁ rises through zero with an ε₂ under 2, or under 5 if that zero is sharp. The strongest peak of energy loss can lie far higher. Over 8 eV ε₁ often grazes zero, so the plasmon can be many eV wide, and another zero could have counted. Its energy hasn't been tested against measurement."], "structure": {"cell": {"a": 5.54, "c": 8.252}, "sites": [["Y", "4f", "1/3", "2/3", 0.0635], ["W", "2a", 0, 0, 0], ["Ir", "6h", 0.8295, 0.659, 0.25]], "relaxed_in": "r²SCAN", "starting_structure": "a guess, made by putting other elements into another crystal's structure, and relaxing or resizing it with learned potentials"}, "values": {"unscreened_plasma_energy_of_free_electrons_eV": 3.95, "least_unscreened_plasma_energy_over_polarisations_eV": 3.16, "polarisation_of_plasmon_and_onset": "along c", "lowest_plasmon_eV": 15.98, "interband_onset_eV": null, "reflectance_percent": {"450 nm": 51, "550 nm": 53, "633 nm": 54, "650 nm": 54}, "permittivity_at_633_nm": {"ε1": 6.2, "ε2": 22}, "interband_ε2": {"0.5 eV": 53, "0.75 eV": 16, "1 eV": 18, "1.25 eV": 26, "1.5 eV": 28, "2 eV": 22, "3 eV": 20, "5 eV": 9.9}, "colour_CIELAB": {"L*": 78, "a*": -2, "b*": 2, "C*": 2}, "sunlight_absorbed_by_an_opaque_piece_percent": 43, "daylight_through_a_10_nm_film_percent": 18, "width_of_hyperbolic_range_eV": 0.0, "absorption_of_a_small_sphere_in_water_um2_per_um3": {"400 to 700 nm": 11, "700 to 1350 nm": 4.3}, "mean_interband_ε2_from_800_to_2500_nm": 25}, "ground_state": {"method": "r²SCAN", "program": "dft", "energy_above_hull_meV_per_atom": 0, "magnetic_order": "none"}, "notes_on_the_results": {"notes": ["The free electrons' plasma energy is 3.95 eV (3.2 across c and 5.2 along c). The plasmon is given for light polarised along c, where the crystal conducts best. That polarisation's ε₁ first rises through zero at 1.18 eV, but with an ε₂ of 25 that is too damped to count as a plasmon. The lowest zero that is sharp, or has little loss, is the plasmon at 15.98 eV.", "Up to 8 eV, the mean ε₂ of the transitions between bands has a local peak of 29 at 1.4 eV. For light polarised along c, the ε₂ of the transitions between bands is already over 1 at 0.3 eV, the lowest energy that is looked at, so no onset is given. A clear window, in which it stays under 1 just above the plasmon, is looked for only where the plasmon lies under 5 eV.", "At 633 nm, by axis, ε is 11 + 24i across c and −3.1 + 19i along c. Depending on the polarisation, it reflects 52% across c and 56% along c, a contrast of 4 points.", "The absorption of a small sphere of it in water has no strong, clear peak between 0.5 and 5 eV, but rises to 54 μm² per μm³ by 5 eV. The sphere's plasmon needs ε₁ near −3.5 and a small ε₂.", "From 1.51 eV to 2.16 eV, ε₁ is negative for one polarisation and positive for another, and that is the widest of several such stretches. But to count as hyperbolic it has to be larger in size than ε₂ in both, and no such range is 0.05 eV wide. Within that stretch it comes nearest at 1.80 eV, where ε is 10 + 24i across c and −6.6 + 23i along c."]}, "run_times": {"this_property": ["r²SCAN single point with independent-particle optics (12 atoms, 384 k-points, 215 bands, k·p interpolation between the k-points): 97 s on 4 vCPUs (AMD EPYC)."]}}